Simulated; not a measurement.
{"formula": "Na3Sc3PaSe8", "space_group": "R-3m", "property": "magnetic ground state among collinear orders", "method": {"name": "r²SCAN+rVV10", "program": "dft", "known_error": "On compounds of Ce, Yb and the actinides in our tests, it told rightly whether a magnet has a net moment or is an antiferromagnet in 29 of 41, and gave moments to 30 of 43 that have no magnetic order. Its competing phases and elements may have used any of our builds. Put on one zero, their energies agreed within 0.13 meV per atom in nine of ten, but about one magnetic run in fifty ended in another state."}, "notes": ["The moments are spins alone, and a site's is that within a sphere whose radius is about 0.4 of its atom's shortest bond.", "The values with spin–orbit coupling rest on a further run, with no atom moved and the spins started along c. All the others leave it out.", "Few compounds of Pa have been made, so a missing competing phase is likelier than usual.", "A partly filled 5f shell has several states in r²SCAN, and a calculation can end in one that is up to 0.1 eV per atom above the lowest, with another gap and another ranking of the magnetic orders.", "The moments on protactinium are the spins alone, without the orbital moment, which opposes the spin and is usually as large or larger. The real moments on protactinium, and their order, may be quite different, or they may vanish.", "r²SCAN puts the filled 5f levels of protactinium too high and the empty ones too low, so the real gap may be much wider than r²SCAN's.", "The ground state's band edges weren't searched for again with spin–orbit coupling, so its gap with that may be too wide. The ground state's two gaps alone don't show whether spin–orbit coupling has inverted the bands.", "With spin–orbit coupling a gap in r²SCAN+rVV10 is usually too narrow, unless the bands are inverted, so it needn't be nearer the real one than the gap without."], "caution": "Some of these results are doubtful; see the notes after them.", "values": {"magnetic_order": "antiferromagnetic", "kind_of_order_is_decided_in_this_method": false, "net_moment_μB_per_formula_unit": 0.0, "site_moments_μB": {"Pa": [0.93, -0.93]}, "with_spin_orbit": {"sizes_of_spin_moments_μB": {"Pa": 0.82}}, "without_it_on_the_same_k_points": {"sizes_of_spin_moments_μB": {"Pa": 0.93}}, "list_of_orders": [{"order": "the ground state's order (spins opposed in 2/3 of the Pa–Pa pairs at 7.92 Å and 1/3 at 8.22 Å)", "energy_meV_per_magnetic_atom": -0.7}, {"order": "spins opposed in 2/3 of the Pa–Pa pairs at 7.92 Å and 2/3 at 8.22 Å", "energy_meV_per_magnetic_atom": -0.7}, {"order": "spins opposed in none of the Pa–Pa pairs at 7.92 Å and all at 8.22 Å", "energy_meV_per_magnetic_atom": -0.1}, {"order": "parallel spins", "energy_meV_per_magnetic_atom": 0}]}, "structure": {"cell": {"a": 7.915, "c": 20.498}, "sites": [["Na", "9d", 0.5, 0, 0.5], ["Sc", "9e", 0.5, 0, 0], ["Pa", "3a", 0, 0, 0], ["Se", "6c", 0, 0, 0.2597], ["Se", "18h", 0.1594, 0.8406, 0.591]], "relaxed_in": "r²SCAN+rVV10", "starting_structure": "a calculated one from the Alexandria database"}, "ground_state": {"method": "r²SCAN+rVV10", "program": "dft", "energy_above_hull_meV_per_atom": 29}, "notes_on_the_results": {"notes": ["By their coarse meshes of k-points, the list's energies can be several meV off.", "The magnetic order is undecided, since the lowest states are too close to rank with confidence. One of them has a net moment of 1.0 μB per formula unit, and the values are for another. Spins are opposed in 2/3 of the Pa–Pa pairs at 7.92 Å and in 1/3 at 8.22 Å. The spins form alternating (101) layers, 6.5 Å apart. With its spins parallel, the net moment is 1.00 μB per formula unit, which counts the spin outside the spheres too. The spins lie 7.9 Å or more apart and hardly couple, so they would be paramagnetic at all but the lowest temperatures.", "This is the lowest state found from five collinear starts. The list's distances and energies, per Pa, are from rougher runs with fewer k-points, on the structure relaxed from parallel spins. With the full k-points, and relaxed only where that promised a gain, this state lies 0.7 meV per Pa below parallel spins. Relaxing this order promised next to no gain, so its structure is the one to which the parallel start relaxed. The gap depends on the order: in r²SCAN+rVV10 and on the same k-points, another state, with a net moment of 1.0 μB per formula unit, has a gap that is 0.05 eV narrower. The list leaves out the state without moments, which lies at +367."]}}